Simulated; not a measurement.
{"material": "Cs5Hg19", "space_group": "I4/m (87)", "method": "Plane-wave PAW DFT in our DFT code, on a perfect, fully ordered crystal, which may really be disordered, or stable only at another pressure or temperature. The main method, r²SCAN, relaxed it at 0 K within its space group, and searched its primitive cell for a lower electronic or magnetic state. Its Fermi surface is in r²SCAN, PBEsol, LAK (the meta-GGA of Lebeda, Aschebrock and Kümmel), HSE06 and r²SCAN with spin–orbit coupling, all from that structure and any moments, with no further search. Spin–orbit coupling is left out unless it's named. The interpolated bands were cut into sheets at a row of energies, for a thermal mean at 295 K, and Chambers's formula was summed over the electrons' semiclassical orbits on them, without magnetic breakdown. Except in any section on phonons, the scattering isn't calculated. Every state is assumed to have either the same mean free path λ or the same relaxation time, whose size then cancels from the weak-field Hall coefficient. In r²SCAN, PBEsol, LAK, HSE06 and r²SCAN with spin–orbit coupling the sheets are the program's coarser ones, since the run with the usual ones failed. The Hall tensors for assumed scattering in r²SCAN, PBEsol, LAK, HSE06 and r²SCAN with spin–orbit coupling, at 295 K, and any bands' parts of them, come instead from further runs, in which our own code summed the weak-field limit of Chambers's formula over the sheets' triangles, with no orbits. Those sheets were cut at the usual accuracy.", "definitions": "The Hall tensor R is that of E = (R B) × J, and is negative for electrons. Its mean is a third of its trace. The Hall density is 1/|eR|, from that mean, and counts the carriers only for a single round pocket. ρλ is the resistivity times an equal path, and its mean is that of the mean conductivity. The Hall mobility is the size of the mean R over the mean resistivity, so in an anisotropic metal it mixes directions. It's left out where the anisotropy is extreme, or puts it above the mobility for every choice of axes. The ballistic conductance is per area of the named plane. x lies along a, y in the plane of a and b, and z at right angles to both.", "tests": "Our tests, as shares of a Hall tensor's largest component (or of 0.5e-10 m³/C, if that is more), for assumed scattering: in the main method, finer meshes and sheets moved about 4,000 metals' tensors at 0 K by a median 0.3%, about one in 100 by over 10%, and the worst by 56%. Our own sum over the triangles stands in for the orbits where the usual sheets failed, where ρλ differs over tenfold between directions, or where the tensors at 0 and 295 K lie very far apart. In PBEsol, VASP with BoltzTraP2 repeated 131 cells of up to 8 atoms within a median 2.5% for equal paths and 5% for equal times, though a tenth were over about 20% off, and the worst 73%. The finer settings moved the mean transverse magnetoresistance at 100 T nm by a median 0.3% of itself and up to 20%, where it's over 0.001%. HSE06's k-mesh is twice as coarse as the others', and neither it nor the phonons' meshes were tested.", "lab_check": "Our Hall coefficients missed their lab check, which was fixed beforehand for equal paths. In 15 nonmagnetic compounds at room temperature, two of them silicides and none an aluminide, the main method's differed from the measured ones by a median 59%, with one sign wrong, and 5 of 14 elements' signs were wrong too. For equal times the compounds' differed by 57%, with no sign wrong. With the phonons' own scattering they differed by 39%, with no sign wrong, in the 14 that gave a value. Most of the measurements are of films or were read off figures, and three doubtful ones were left out. Other studies of three of our worst misses, which we looked for only afterwards, differ from those used by up to tenfold and lie nearer to ours, so these figures may overstate our errors up to twofold.", "series": ["The Cs–Hg system: Hall coefficients"], "with_the_phonons'_scattering": "Its phonons weren't calculated, so its stability is unchecked too.", "Hall_coefficient_at_295_K_for_assumed_scattering_1e-10_m3_C": {"r²SCAN": {"equal_mean_free_paths": {"field along a": -32.1, "field along c": -17.1, "mean": -27.1}, "equal_relaxation_times": {"field along a": -33.4, "field along c": -17.4, "mean": -28.1}}, "PBEsol": {"equal_mean_free_paths": {"field along a": -31.7, "field along c": -18.6, "mean": -27.3}, "equal_relaxation_times": {"field along a": -33.4, "field along c": -17.9, "mean": -28.2}}, "LAK": {"equal_mean_free_paths": {"field along a": -22.3, "field along c": -19.7, "mean": -21.4}, "equal_relaxation_times": {"field along a": -24.7, "field along c": -18.6, "mean": -22.7}}, "HSE06": {"equal_mean_free_paths": {"field along a": -36.6, "field along c": -22.1, "mean": -31.7}, "equal_relaxation_times": {"field along a": -38.1, "field along c": -23.7, "mean": -33.3}}, "r²SCAN with spin–orbit coupling": {"equal_mean_free_paths": {"field along a": -35.6, "field along c": -17.9, "mean": -29.7}, "equal_relaxation_times": {"field along a": -37.1, "field along c": -21.4, "mean": -31.9}}}, "its_mean_for_equal_paths": {"sign": "All 5 methods with a value have it negative, though they share that assumption.", "range_across_methods_1e-10_m3_C": 10.3, "as_percent_of_their_mean_size": 38.0}, "from_that_mean": {"r²SCAN": {"sign": "as of electrons", "Hall_density_1e22_per_cm3": 0.231, "Hall_density_per_atom": 0.0773, "Hall_mobility_for_each_nm_of_path_cm2_V_s": 6.0}, "PBEsol": {"sign": "as of electrons", "Hall_density_1e22_per_cm3": 0.228, "Hall_density_per_atom": 0.0766, "Hall_mobility_for_each_nm_of_path_cm2_V_s": 6.12}, "LAK": {"sign": "as of electrons", "Hall_density_1e22_per_cm3": 0.291, "Hall_density_per_atom": 0.0976, "Hall_mobility_for_each_nm_of_path_cm2_V_s": 4.91}, "HSE06": {"sign": "as of electrons", "Hall_density_1e22_per_cm3": 0.197, "Hall_density_per_atom": 0.066, "Hall_mobility_for_each_nm_of_path_cm2_V_s": 6.79}, "r²SCAN with spin–orbit coupling": {"sign": "as of electrons", "Hall_density_1e22_per_cm3": 0.21, "Hall_density_per_atom": 0.0704, "Hall_mobility_for_each_nm_of_path_cm2_V_s": 6.12}}, "by_band_in_r²SCAN_for_equal_paths": {"about": "The bands near the Fermi level, upwards in energy, but for those with next to no part. Two that a screw axis sticks together on a face of the zone count as one.", "bands": [{"percent_of_the_conductivity": 0.0, "part_of_the_mean_Hall_coefficient_1e-10_m3_C": 0.041}, {"percent_of_the_conductivity": 7.4, "part_of_the_mean_Hall_coefficient_1e-10_m3_C": 8.43}, {"percent_of_the_conductivity": 66.3, "part_of_the_mean_Hall_coefficient_1e-10_m3_C": -21.4}, {"percent_of_the_conductivity": 15.7, "part_of_the_mean_Hall_coefficient_1e-10_m3_C": -6.9}, {"percent_of_the_conductivity": 6.8, "part_of_the_mean_Hall_coefficient_1e-10_m3_C": -4.07}, {"percent_of_the_conductivity": 3.7, "part_of_the_mean_Hall_coefficient_1e-10_m3_C": -3.14}]}, "magnetoresistance": {"about": "The rise of the resistivity in a field, in % and to no finer than 0.001, for equal paths. It depends only on the field times the path. A mean is over fields and currents along x, y and z. These values have no lab check.", "transverse_mean": {"r²SCAN": {"100 T nm": 6.2, "1000 T nm": 95.0}, "PBEsol": {"100 T nm": 6.2, "1000 T nm": 94.0}, "LAK": {"100 T nm": 6.8, "1000 T nm": 100.0}, "HSE06": {"100 T nm": 5.5, "1000 T nm": 86.0}, "r²SCAN with spin–orbit coupling": {"100 T nm": 5.0, "1000 T nm": 87.0}}, "longitudinal_mean": {"r²SCAN": {"100 T nm": 2.3, "1000 T nm": 27.0}, "PBEsol": {"100 T nm": 2.4, "1000 T nm": 27.0}, "LAK": {"100 T nm": 2.6, "1000 T nm": 28.0}, "HSE06": {"100 T nm": 2.3, "1000 T nm": 27.0}, "r²SCAN with spin–orbit coupling": {"100 T nm": 2.0, "1000 T nm": 27.0}}, "in_r²SCAN_at_100_T_nm": {"field along x": {"current along x": 2.2, "current along y": 4.0, "current along z": 8.3}, "field along y": {"current along x": 4.0, "current along y": 2.2, "current along z": 8.3}, "field along z": {"current along x": 6.3, "current along y": 6.3, "current along z": 2.6}}}, "Fermi_surface": {"r²SCAN": {"rho_lambda_1e-16_ohm_m2": {"along a": 38.0, "along c": 72.1, "mean": 45.1}, "mean_speed_1e5_m_s": 4.62, "ballistic_conductance_1e15_S_m2": {"(001)": 0.115, "(100)": 0.183, "(110)": 0.181, "(101)": 0.158, "(111)": 0.166}}, "PBEsol": {"rho_lambda_1e-16_ohm_m2": {"along a": 37.5, "along c": 72.1, "mean": 44.6}, "mean_speed_1e5_m_s": 4.69, "ballistic_conductance_1e15_S_m2": {"(001)": 0.115, "(100)": 0.186, "(110)": 0.183, "(101)": 0.159, "(111)": 0.168}}, "LAK": {"rho_lambda_1e-16_ohm_m2": {"along a": 37.3, "along c": 66.0, "mean": 43.6}, "mean_speed_1e5_m_s": 4.6, "ballistic_conductance_1e15_S_m2": {"(001)": 0.123, "(100)": 0.188, "(110)": 0.186, "(101)": 0.164, "(111)": 0.172}}, "HSE06": {"rho_lambda_1e-16_ohm_m2": {"along a": 38.9, "along c": 77.7, "mean": 46.7}, "mean_speed_1e5_m_s": 4.95, "ballistic_conductance_1e15_S_m2": {"(001)": 0.109, "(100)": 0.179, "(110)": 0.176, "(101)": 0.152, "(111)": 0.161}}, "r²SCAN with spin–orbit coupling": {"rho_lambda_1e-16_ohm_m2": {"along a": 40.5, "along c": 81.4, "mean": 48.6}, "mean_speed_1e5_m_s": 4.06, "ballistic_conductance_1e15_S_m2": {"(001)": 0.103, "(100)": 0.172, "(110)": 0.17, "(101)": 0.146, "(111)": 0.155}}}, "at_0_K": {"Hall_coefficient_1e-10_m3_C": {"r²SCAN": {"equal_mean_free_paths": {"field along a": -39.2, "field along c": -25.1, "mean": -34.5}, "equal_relaxation_times": {"field along a": -40.5, "field along c": -20.0, "mean": -33.7}}, "PBEsol": {"equal_mean_free_paths": {"field along a": -38.3, "field along c": -25.4, "mean": -34.0}, "equal_relaxation_times": {"field along a": -40.4, "field along c": -20.2, "mean": -33.7}}, "LAK": {"equal_mean_free_paths": {"field along a": -22.3, "field along c": -32.6, "mean": -25.7}, "equal_relaxation_times": {"field along a": -25.1, "field along c": -22.3, "mean": -24.2}}, "HSE06": {"equal_mean_free_paths": {"field along a": -44.3, "field along c": -34.2, "mean": -40.9}, "equal_relaxation_times": {"field along a": -45.5, "field along c": -31.5, "mean": -40.9}}, "r²SCAN with spin–orbit coupling": {"equal_mean_free_paths": {"field along a": -44.7, "field along c": -20.7, "mean": -36.7}, "equal_relaxation_times": {"field along a": -43.9, "field along c": -27.7, "mean": -38.5}}}, "largest_change_of_a_component_with_finer_meshes_and_sheets_in_r²SCAN": {"equal_mean_free_paths": {"1e-10_m3_C": 0.15, "percent_of_the_largest_component": 0.4}, "equal_relaxation_times": {"1e-10_m3_C": 0.06, "percent_of_the_largest_component": 0.1}}}, "copper_calculated_likewise": {"Hall_coefficient_at_295_K_1e-10_m3_C": {"with_the_phonons'_scattering": {"r²SCAN": -0.399, "PBEsol": -0.389, "RPBE": -0.477}, "equal_mean_free_paths": {"r²SCAN": -0.357, "PBEsol": -0.358, "LAK": -0.35, "HSE06": -0.375}, "equal_relaxation_times": {"r²SCAN": -0.452, "PBEsol": -0.453, "LAK": -0.444, "HSE06": -0.472}}, "transverse_magnetoresistance_at_100_T_nm_percent": {"r²SCAN": 0.027, "PBEsol": 0.027, "LAK": 0.027, "HSE06": 0.028}}, "structure_in_r²SCAN": {"conventional_cell": {"lengths_A": [12.0868, 12.0868, 11.0198], "angles_deg": [90.0, 90.0, 90.0]}, "primitive_vectors_A": [[-6.0434, 6.0434, 5.5099], [6.0434, -6.0434, 5.5099], [6.0434, 6.0434, -5.5099]], "fractional_sites": [["Cs", 0.0, 0.0, 0.0], ["Cs", 0.3808, 0.176, 0.5568], ["Cs", 0.6192, 0.824, 0.4432], ["Cs", 0.176, 0.6192, 0.7952], ["Cs", 0.824, 0.3808, 0.2048], ["Hg", 0.5, 0.5, 0.0], ["Hg", 0.75, 0.25, 0.5], ["Hg", 0.25, 0.75, 0.5], ["Hg", 0.454, 0.3628, 0.2534], ["Hg", 0.1094, 0.2006, 0.7466], ["Hg", 0.3628, 0.1094, 0.9088], ["Hg", 0.2006, 0.454, 0.0912], ["Hg", 0.546, 0.6372, 0.7466], ["Hg", 0.8906, 0.7994, 0.2534], ["Hg", 0.6372, 0.8906, 0.0912], ["Hg", 0.7994, 0.546, 0.9088], ["Hg", 0.8422, 0.2527, 0.8156], ["Hg", 0.4371, 0.0266, 0.1844], ["Hg", 0.2527, 0.4371, 0.4105], ["Hg", 0.0266, 0.8422, 0.5895], ["Hg", 0.1578, 0.7473, 0.1844], ["Hg", 0.5629, 0.9734, 0.8156], ["Hg", 0.7473, 0.5629, 0.5895], ["Hg", 0.9734, 0.1578, 0.4105]]}, "run_times": ["relaxation of the crystal in our DFT code, with no result as it ran out of memory: 667 s on 32 vCPUs (AMD EPYC).", "r²SCAN relaxation of the crystal, with a search for lower electronic states, in our DFT code (24 atoms): 200 s on one H100.", "r²SCAN Fermi sheets at 295 K, with their orbits in a magnetic field, in our DFT code, in which at least one calculation stopped for want of memory: 1,333 s on 16 vCPUs (AMD EPYC 9755).", "r²SCAN Fermi sheets at 295 K, with their orbits in a magnetic field, in our DFT code (24 atoms): 739 s on 16 vCPUs (AMD EPYC 9755).", "r²SCAN Fermi sheets at 0 K, with their orbits in a magnetic field, in our DFT code, 2 runs (24 atoms): 535 to 554 s each on 16 vCPUs (Intel Xeon).", "PBEsol Fermi sheets at 295 K, with their orbits in a magnetic field, in our DFT code, in which at least one calculation stopped for want of memory: 805 s on 16 vCPUs (Intel Xeon).", "PBEsol Fermi sheets at 295 K, with their orbits in a magnetic field, in our DFT code (24 atoms): 1,058 s on 16 vCPUs (Intel Xeon).", "PBEsol Fermi sheets at 0 K, with their orbits in a magnetic field, in our DFT code (24 atoms): 647 s on 16 vCPUs (Intel Xeon).", "LAK Fermi sheets at 295 K, with their orbits in a magnetic field, in our DFT code, in which at least one calculation stopped for want of memory: 673 s on 16 vCPUs (AMD EPYC).", "LAK Fermi sheets at 295 K, with their orbits in a magnetic field, in our DFT code (24 atoms): 296 s on 16 vCPUs (AMD EPYC).", "LAK Fermi sheets at 0 K, with their orbits in a magnetic field, in our DFT code (24 atoms): 296 s on 16 vCPUs (Intel Xeon).", "HSE06 Fermi sheets at 295 K, with their orbits in a magnetic field, in our DFT code, in which at least one calculation stopped for want of memory: 745 s on 16 vCPUs (AMD EPYC).", "HSE06 Fermi sheets at 295 K, with their orbits in a magnetic field, in our DFT code (24 atoms): 397 s on 16 vCPUs (Intel Xeon).", "HSE06 Fermi sheets at 0 K, with their orbits in a magnetic field, in our DFT code (24 atoms): 895 s on 16 vCPUs (Intel Xeon).", "r²SCAN with spin–orbit coupling Fermi sheets at 295 K, with their orbits in a magnetic field, in our DFT code, in which at least one calculation stopped for want of memory: 9,711 s on 16 vCPUs (Intel Xeon).", "r²SCAN with spin–orbit coupling Fermi sheets at 295 K, with their orbits in a magnetic field, in our DFT code (24 atoms): 968 s on 16 vCPUs (Intel Xeon).", "r²SCAN with spin–orbit coupling Fermi sheets at 0 K, with their orbits in a magnetic field, in our DFT code (24 atoms): 922 s on 16 vCPUs (Intel Xeon).", "r²SCAN Fermi sheets at 295 K, for the sum over their triangles, in our DFT code, in which at least one calculation stopped for want of memory: 1,005 s on 16 vCPUs (Intel Xeon).", "r²SCAN Fermi sheets at 295 K, for the sum over their triangles, in our DFT code (24 atoms): 2,020 s on 32 vCPUs (AMD EPYC).", "PBEsol Fermi sheets at 295 K, for the sum over their triangles, in our DFT code, in which at least one calculation stopped for want of memory: 809 s on 16 vCPUs (Intel Xeon).", "PBEsol Fermi sheets at 295 K, for the sum over their triangles, in our DFT code (24 atoms): 2,277 s on 32 vCPUs (AMD EPYC).", "LAK Fermi sheets at 295 K, for the sum over their triangles, in our DFT code, in which at least one calculation stopped for want of memory: 618 s on 16 vCPUs (Intel Xeon).", "LAK Fermi sheets at 295 K, for the sum over their triangles, in our DFT code (24 atoms): 5,453 s on 32 vCPUs (Intel Xeon).", "HSE06 Fermi sheets at 295 K, for the sum over their triangles, in our DFT code, in which at least one calculation stopped for want of memory: 1,231 s on 16 vCPUs (AMD EPYC 9755).", "HSE06 Fermi sheets at 295 K, for the sum over their triangles, in our DFT code (24 atoms): 1,475 s on 32 vCPUs (AMD EPYC).", "r²SCAN with spin–orbit coupling Fermi sheets at 295 K, for the sum over their triangles, in our DFT code, in which at least one calculation stopped for want of memory: 128 s on 16 vCPUs (AMD EPYC).", "r²SCAN with spin–orbit coupling Fermi sheets at 295 K, for the sum over their triangles, in our DFT code, in which at least one calculation stopped for want of memory: 1,232 s on 32 vCPUs (AMD EPYC).", "r²SCAN with spin–orbit coupling Fermi sheets at 295 K, for the sum over their triangles, in our DFT code (24 atoms): 5,767 s on 32 vCPUs (AMD EPYC)."]}